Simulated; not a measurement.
{"step": "CHC(O)CCHO* + O* → CC(O)CCHO* + OH*", "face": "Ir(100)", "about": "Part of a network of reactions for the thermal atomic layer deposition of Ir on itself. The slab was cut from the crystal at rev-vdW-DF2's lattice (a = 3.859 Å), and is 7.7 Å thick, with its lowest 60% of atoms held. In rev-vdW-DF2 its surface energy is 22% above that of the lowest face that was tried, (111). In rev-vdW-DF2's tests of this slab with Cl, CO and an adatom, a finer k-mesh than the energies' moved an energy of adsorption by up to 0.009 eV (0.5%), a wider cell (where the site was the same) by 0.02 eV (0.9%), and more held layers by 0.06 eV (3.3%), where the percentages are of those energies' mean size. This face is as it was cut. A real clean Ir(100) takes on a denser, nearly hexagonal top layer, which many adsorbates undo, and which wasn't calculated.", "method": "Plane-wave PAW DFT in our DFT code. rev-vdW-DF2 made the structures and vibrations, from starts that learned potentials proposed, and r²SCAN+rVV10, optB88-vdW and RPBE are single points on those structures. optB88-vdW is close kin to rev-vdW-DF2, so their agreement shows little, and RPBE has no dispersion, so it binds large fragments too weakly. A star marks what is adsorbed. Each fragment is alone in its cell on a clean face, where a film that grows is crowded and rough. Energies are electronic, with no zero-point energy unless they say so. The slab is Ir80, with its lowest 48 atoms held, in a cell of 1.19 nm² by 25 Å, with a dipole correction. Its k-mesh is 2×2 shifted for structures and 3×3 shifted for energies, which are extrapolated from a Gaussian smearing of 0.2 eV. Each energy had a search for lower electronic states. rev-vdW-DF2's also tested for a magnet, and the other methods have spin only where it found one. Wavenumbers are with the slab held still, so by the reduced mass the stretch of a bond to one of its atoms is too low, by up to about half where that atom is much the lighter. Reactants and products are each at their lowest found, and apart, from runs that aren't among those timed here. Atoms count as bonded within 1.22 times the sum of their covalent radii plus 0.1 Å, and hollows of different stacking aren't told apart.", "search": "The learned potential PET-MAD began 18 scans and 40 guesses with the bonds half made, and refined the lowest, which it also tried at 24 other places. Another learned potential climbed from 32 copies of the lowest tops. DFT tried 2 of the lowest paths, and a lower one may exist. Moves between sites and conformers are taken to be faster than the step. One calculator jumped between all these structures, which is the likely cause of any warning on its trajectory's energy.", "known_errors": ["Against 15 barriers of small molecules on Ru, Rh, Ir and NiAl, derived from measurements (three are those of functionals that match molecular beams, one of them RPBE), the mean absolute error was 0.41 eV (46% of the mean size) in rev-vdW-DF2, 0.50 (55%) in r²SCAN+rVV10, 0.35 (39%) in optB88-vdW and 0.16 (18%) in RPBE. On average rev-vdW-DF2 put the 7 from the gas 0.56 eV (77%) too low, the 5 splittings on the surface 0.29 eV (31%) too low and the 3 recombinations 0.28 eV (22%) too high. In rev-vdW-DF2, 29 differences between them of over 0.2 eV (0.87 on average) were 58% off, and 86% had the right sign. So rev-vdW-DF2 missed our pass mark (0.2 eV and 25%, with differences under 50% off and 85% right in sign). RPBE met it. Trends between faces are barely tested. No measured case had a halogen, a precursor or a large ligand, or was on Mo or a silicide.", "A random 162 steps were searched again on PET-MAD alone, about three times as hard and from another seed. In rev-vdW-DF2 its top was over 0.1 eV lower (about 14% of a typical barrier) in 24, and that much higher in 11. Only 10 of the lower ones were converged saddles that lead to the products, and those were at most 0.5 eV lower.", "As a test of the program alone, VASP made r²SCAN+rVV10 single points on the same structures for 1099 steps of smaller fragments without spin. Its barriers differed from our DFT code's by a mean 0.004 eV (0.6% of their mean size), and by at most 0.03."], "outcome": "The top is a saddle that was converged on DFT's forces, with a negative curvature along its mode. DFT relaxations from its two sides gave the structures before and after it. Those could stop at 0.05 eV/Å, so either may be a shelf and no true minimum.", "top_above_the_reactants_eV": {"rev-vdW-DF2": 0.71, "r²SCAN+rVV10": 0.76, "optB88-vdW": 0.78, "RPBE": 0.79, "range": "0.08 eV, 11% of their mean size (0.07 eV without RPBE)"}, "reaction_energy_eV": {"rev-vdW-DF2": 0.28, "r²SCAN+rVV10": 0.2, "optB88-vdW": 0.32, "RPBE": 0.27, "range": "0.12 eV, 45% of their mean size (0.12 eV without RPBE)", "signs": "agree"}, "rates": {"about": "By transition-state theory, at kT/h over the highest in free energy of the top and the two sides, with no tunnelling, diffusion or count of equivalent paths. Where two fragments meet, a constant is per site, and is to be multiplied by both coverages. The adsorbate's atoms vibrate harmonically on a rigid slab, with imaginary modes and those under 50 cm⁻¹ raised to that, which understates the entropy of what is loosely bound.", "°C": [200, 300, 400], "forward": {"rev-vdW-DF2_zero_point_change_to_the_top_eV": -0.15, "rev-vdW-DF2_prefactor_over_the_top_at_300_°C_per_s": "5.2e+12", "log10_rate_constant_per_s": {"rev-vdW-DF2": [6.7, 7.8, 8.5], "r²SCAN+rVV10": [6.2, 7.4, 8.2], "optB88-vdW": [6.0, 7.2, 8.0], "RPBE": [5.8, 7.1, 8.0], "range": [0.9, 0.7, 0.5], "range_without_RPBE": [0.7, 0.6, 0.5]}}, "backward": {"rev-vdW-DF2_zero_point_change_to_the_top_eV": -0.15, "rev-vdW-DF2_prefactor_over_the_top_at_300_°C_per_s": "3.5e+12", "log10_rate_constant_per_s": {"rev-vdW-DF2": [9.5, 10.1, 10.5], "r²SCAN+rVV10": [8.2, 8.9, 9.5], "optB88-vdW": [9.2, 9.8, 10.2], "RPBE": [8.5, 9.2, 9.8], "range": [1.3, 1.2, 1.0], "range_without_RPBE": [1.3, 1.2, 1.0]}}}, "in_rev-vdW-DF2": {"apart": {"CHC(O)CCHO*": "C to 2 Ir (×2); C to 1 Ir; O to 2 Ir", "O*": "O to 2 Ir", "CC(O)CCHO*": "C to 2 Ir (×2); C to 1 Ir; O to 2 Ir", "OH*": "O to 2 Ir"}, "along_the_path": {"before": {"eV_against_the_top_on_the_structures_mesh": -0.86, "parting_C1–H2_Å": 1.1, "forming_H2–O9_Å": 2.3, "bonded": "C to 2 Ir (×2); C to 1 Ir; O to 2 Ir (×2)"}, "top": {"eV_against_the_top_on_the_structures_mesh": 0.0, "parting_C1–H2_Å": 1.4, "forming_H2–O9_Å": 1.25, "bonded": "C to 2 Ir (×2); C to 1 Ir; O to 2 Ir (×2)"}, "after": {"eV_against_the_top_on_the_structures_mesh": -0.56, "parting_C1–H2_Å": 2.41, "forming_H2–O9_Å": 0.98, "bonded": "C to 2 Ir (×2); C to 1 Ir; O to 2 Ir (×2)"}}, "at_the_top": {"bonds_to_the_slab_Å": {"C1–Ir(s)": [2.0, 2.01], "C5–Ir(s)": [2.02, 2.14], "C6–Ir(s)": [2.35], "O8–Ir(s)": [2.13, 2.2], "O9–Ir(s)": [2.02, 2.02]}, "own_bonds_Å": {"C1–H2": 1.4, "C1–C3": 1.51, "C3–O4": 1.21, "C3–C5": 1.54, "C5–C6": 1.43, "C6–H7": 1.1, "C6–O8": 1.37, "H2–O9": 1.25}, "bader_charge_e": -1.5, "bader_charges_e": {"C1": -0.45, "H2": 0.41, "C3": 1.02, "O4": -1.05, "C5": -0.25, "C6": 0.49, "H7": 0.12, "O8": -0.97, "O9": -0.82}, "work_function_eV": {"clean": 5.81, "with_it": 6.05}, "d_band_centre_of_the_bonded_atoms_when_clean_eV": -2.02, "largest_move_of_a_slab_atom_Å": 0.11, "wavenumbers_cm-1": "1543i 67 174 224 280 294 341 357 369 387 436 472 502 547 628 692 721 824 885 971 1048 1096 1201 1283 1314 1657 3043", "structure_Å": "C1 0.00 0.00 1.47; H2 -0.01 -1.36 1.79; C3 -0.05 1.21 2.36; O4 -0.20 1.21 3.57; C5 0.10 2.51 1.55; C6 -0.55 3.72 1.97; H7 -1.25 3.73 2.81; O8 -0.10 4.96 1.62; O9 -0.01 -2.58 1.51; Ir(s) -1.43 -0.08 0.06; Ir(s) 1.41 -0.09 0.06; Ir(s) -1.45 2.63 0.08; Ir(s) 1.43 2.60 0.03; Ir(s) -1.48 5.35 0.05; Ir(s) 1.41 5.31 0.06; Ir(s) -1.43 -2.82 0.09; Ir(s) 1.40 -2.83 0.09"}}, "notes_on_the_results": {"doubts": ["The minimum just before the top, with the reactants side by side, lies 0.19 eV below them apart, so the barrier from there is that much higher."]}, "run_times": ["a search for a fragment's poses with the learned potential PET-MAD (88 atoms): 634 s on 16 vCPUs (AMD EPYC).", "a search for a step's saddles with the learned potential PET-MAD (89 atoms): 404 s on 16 vCPUs (AMD EPYC).", "rev-vdW-DF2 search for a saddle and its ends in our DFT code, with the learned potential PET-MAD choosing the steps (89 atoms): 722 s on 16 vCPUs (AMD EPYC).", "rev-vdW-DF2 relaxation of a slab in our DFT code (80 atoms): 58 s on 16 vCPUs (Intel Xeon).", "rev-vdW-DF2 single point on a slab in our DFT code, with a search for lower electronic states, 3 runs (80 to 89 atoms): 29 to 641 s each on 16 vCPUs (AMD EPYC).", "r²SCAN+rVV10 single point on a slab in our DFT code, with a search for lower electronic states, 2 runs (80 to 89 atoms): 193 to 224 s each on 16 vCPUs (AMD EPYC).", "optB88-vdW single point on a slab in our DFT code, with a search for lower electronic states, 2 runs (80 to 89 atoms): 49 to 82 s each on 16 vCPUs (AMD EPYC).", "RPBE single point on a slab in our DFT code, with a search for lower electronic states, 2 runs (80 to 89 atoms): 56 to 121 s each on 16 vCPUs (AMD EPYC).", "searches for saddles and their ends with a learned potential, and not DFT (89 atoms): 14 s on one shared H100.", "rev-vdW-DF2 force constants of an adsorbate by finite differences in our DFT code, 2 runs (89 atoms): 560 to 1,000 s each on 16 vCPUs (Intel Xeon)."]}